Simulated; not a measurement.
{"formula": "Ba6InGa", "space_group": "I4/mmm", "property": "magnetic ground state among collinear orders", "method": {"name": "r²SCAN", "program": "dft", "known_error": "On metals with no moment on V to Ni or in an f shell in our tests, it told rightly whether a magnet has a net moment or is an antiferromagnet in 4 of 7, gave moments to 7 of 18 that have no magnetic order, and made weak magnets' moments several times too large. Its competing phases and elements may have used any of our builds. Put on one zero, their energies agreed within 0.13 meV per atom in nine of ten, but about one magnetic run in fifty ended in another state."}, "notes": ["The moments are spins alone, and a site's is that within a sphere whose radius is about 0.4 of its atom's shortest bond.", "A label such as Ba2 counts that element's sites, in the structure's order."], "caution": "Some of these results are doubtful; see the notes after them.", "structure": {"cell": {"a": 5.976, "c": 23.086}, "sites": [["Ba", "4e", 0, 0, 0.2492], ["Ba", "8g", 0, 0.5, 0.0855], ["In", "2a", 0, 0, 0], ["Ga", "2b", 0, 0, 0.5]], "relaxed_in": "r²SCAN", "starting_structure": "a calculated one from the Alexandria database"}, "values": {"magnetic_order": "antiferromagnetic", "kind_of_order_is_decided_in_this_method": true, "net_moment_μB_per_formula_unit": 0.0, "site_moments_μB": {"Ba2": [0.05, -0.05], "In": [0.16, -0.16], "Ga": [0.27, -0.27]}}, "ground_state": {"method": "r²SCAN", "program": "dft", "energy_above_hull_meV_per_atom": 38}, "notes_on_the_results": {"notes": ["By their coarse meshes of k-points, the list's energies can be several meV off.", "Spins are parallel out to 9.45 Å, and opposed in all of the Ga–In pairs at 11.54 Å and in none of the Ga–Ga pairs at 11.95 Å. The spins form alternating (001) layers, 11.5 Å apart. DFT often gives a metal weak moments that the real one lacks, so this one's may not be real.", "This is the lowest state found from five collinear starts. The list's distances and energies, per In or Ga atom, are from rougher runs with fewer k-points, on the structure relaxed from parallel spins. With the two compared states relaxed and with the full k-points, this state lies 67 meV per In or Ga atom below the state whose large Ga spins are parallel."]}}